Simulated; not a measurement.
{"material": "amorphous SiO₂/largely crystalline HfO₂ with an oxide layer of 50% P and 50% Zr", "family": "dipole layers between amorphous silica and largely crystalline hafnia", "design": {"dopant": "Zr", "codopant": "P", "share": 50}, "added_cations_1e14_per_cm2": {"P": 3.63, "Zr": 3.63}, "method": "Learned potentials made this structure. NEP89 quenched the two films, and PET-MAD relaxed them, and then, with every mass set to 25 u, melted the middle of the stack at 5000 K, held it at 3200 K for 4.5 ps, cooled it to 1400 K in 9 ps and then to 100 K, and relaxed it. r²SCAN at 500 eV (PAW, Γ point, dipole correction) then relaxed it for up to 12 steps, towards 0.12 eV/Å. Atoms tagged 0 stayed where the potentials put them, and those tagged 2 moved as one body. The undoped stacks' and crystalline oxides' values were calculated beforehand in the DFT code, with the same PAW files. A threshold shift is the vacuum step of a blank, which is the same stack with a layer of HfO₂, less this stack's. In trials with P alone, no chain of bonds joined the silica to the hafnia in 3 of 16 cells. The shift of such a cell is that of two separate faces with the oxide between them, and not of a bonded gate stack.", "check_against_measurements": "This method missed its check: for six elements, differences between mean shifts were 0.32 V off, where 0.25 was allowed and predicting no change gives 0.44. That supports a large change's direction, and not its size. The other quantities are unchecked. No measured shift was compared for P. No measured shift was compared for Zr.", "limits": "There is no silicon channel, gate metal or fixed charge, and the layer was put at the interface by hand. The potentials have no explicit long-range electrostatics. PET-MAD's energies favour large dipoles more than r²SCAN's do, so it probably exaggerates differences between layers. The slab's free faces can set its gap. The melt's height is fixed by an assumed volume for each oxide, which the added thickness mostly repeats.", "note": "This is one small glass. Its step scatters from glass to glass by 0.6 to 1.2 V, depending on the layer, so only the mean of many is a prediction. A state's shares are as the DFT code divides it among the atoms, and another division would give other shares.", "zero_of_the_shifts": "The blank only adds HfO₂ to HfO₂, which should shift nothing, yet its vacuum step lies 0.26 ± 0.05 V from that of the stack with no layer, for an unknown cause. So the zero of these shifts is unsure by about that much, and those from the blank were mostly more negative than the measured ones.", "threshold_shift_of_all_cells_V": {"mean": -0.347, "standard_error": 0.082, "cells": 127, "mean_from_the_stack_with_no_layer": -0.082}, "r2SCAN": {"vacuum_step_hafnia_less_silica_eV": -0.674, "slab_gap_eV": 4.545, "highest_filled_state_shares": {"O": 0.95, "Si": 0.0, "Hf": 0.04, "Zr": 0.0, "P": 0.0}, "lowest_empty_state_shares": {"O": 0.4, "Si": 0.0, "Hf": 0.55, "Zr": 0.04, "P": 0.0}, "threshold_shift_V": -1.184, "largest_force_left_eV_per_angstrom": 0.075, "dopants": {"P": {"effective_coordination_number": 3.9, "oxygen_bond_angstrom": 1.534, "share_of_its_oxygens_on_Si": 0.07, "share_of_its_oxygens_on_Hf": 0.27}, "Zr": {"effective_coordination_number": 4.76, "oxygen_bond_angstrom": 2.044, "share_of_its_oxygens_on_Si": 0.05, "share_of_its_oxygens_on_Hf": 0.42}}, "Si_O_Si_bridges": 47, "oxygens_on_one_Si": 2, "O_O_bonds": 0}, "structure_from_the_learned_potentials": {"cell_angstrom": [10.5, 10.5, 30.0], "elements": "O O Si O Si O O O O O Si Si O O O O O O O Si O O Si O O O O O Si O O O O Si O Si O Si O O Si O O O Si O O O Si O Si Si Si Si Si O O O O O O O O O Si Si Si Si O Si O Si Hf O O O Hf Hf O O O O O O Hf Hf O O O O O O O O O O O O O O O Hf Hf O O Hf Hf O O Hf Hf O O O Hf O O Hf Hf Hf O Hf O O O O O Hf O O Hf Hf O Hf O O O O Hf Hf O O Hf Hf Zr O O O O O O P O O O O P O O O Zr P O Zr O O O O P Zr", "tags": "00010011011110000011101100110101000001010110010010111111110011111000000011221221212122212111122122222211211112222122112211212112221121111212111211111111111111111111111111", "positions_angstrom": [[3.497, 2.172, 6.355], [4.709, 10.22, 8.682], [0.591, 2.062, 8.717], [7.364, 2.538, 9.49], [2.102, 1.363, 6.365], [1.678, 7.81, 5.258], [0.71, 2.164, 10.339], [3.577, 4.003, 12.015], [9.574, 1.588, 8.373], [8.631, 0.55, 10.612], [6.996, 4.082, 9.867], [9.526, 5.283, 11.426], [5.936, 4.252, 11.089], [1.025, 2.388, 5.7], [9.637, 4.157, 6.448], [4.038, 8.484, 5.909], [7.383, 0.137, 8.324], [5.687, 0.768, 6.515], [4.53, 8.606, 10.714], [4.761, 5.118, 11.88], [10.4, 6.062, 10.301], [10.448, 8.305, 8.99], [4.739, 1.003, 9.714], [8.347, 4.641, 10.541], [1.365, 6.654, 7.638], [8.922, 6.267, 8.069], [8.35, 7.761, 10.192], [2.297, 7.755, 9.909], [2.509, 8.99, 6.015], [9.056, 9.308, 12.43], [2.26, 10.498, 5.49], [3.584, 1.555, 10.724], [4.19, 7.248, 8.286], [8.236, 1.189, 9.192], [9.948, 6.637, 5.723], [6.011, 10.142, 7.657], [7.526, 5.428, 6.028], [3.87, 7.399, 9.884], [5.747, 3.474, 6.43], [5.134, 9.918, 13.026], [4.978, 2.168, 6.97], [8.906, 6.519, 12.371], [10.378, 4.046, 12.105], [4.911, 2.234, 8.613], [9.001, 5.64, 6.577], [6.758, 8.324, 11.998], [5.216, 6.1, 6.39], [1.629, 1.094, 7.914], [0.462, 2.515, 11.904], [0.963, 3.523, 8.077], [5.606, 9.381, 11.572], [9.516, 7.049, 9.334], [5.807, 0.819, 13.495], [3.473, 2.414, 12.119], [8.326, 7.963, 11.803], [4.225, 6.08, 10.69], [5.031, 5.859, 13.304], [1.908, 2.243, 12.696], [6.573, 4.87, 8.483], [2.074, 9.091, 7.568], [7.364, 0.897, 12.99], [5.846, 0.327, 10.77], [9.952, 1.441, 12.639], [4.703, 1.954, 13.097], [8.736, 0.411, 12.212], [6.244, 4.941, 6.876], [4.938, 7.596, 6.918], [1.471, 7.997, 8.563], [6.199, 8.6, 7.19], [1.042, 6.544, 6.039], [1.518, 5.007, 5.755], [0.704, 3.779, 6.475], [9.848, 8.905, 20.641], [2.863, 10.306, 19.162], [6.338, 6.476, 22.927], [9.838, 3.952, 22.738], [6.266, 3.668, 20.631], [8.088, 5.36, 23.22], [8.083, 9.239, 24.673], [6.326, 4.949, 19.059], [6.338, 3.951, 22.736], [6.233, 2.225, 19.168], [2.837, 6.475, 22.929], [10.346, 9.858, 18.802], [4.587, 5.361, 23.219], [1.086, 0.113, 23.205], [8.091, 6.8, 24.74], [6.37, 7.451, 18.96], [9.836, 1.232, 22.919], [2.002, 7.923, 18.777], [1.024, 7.68, 21.023], [8.17, 2.576, 20.673], [4.616, 5.038, 20.997], [4.585, 9.24, 24.677], [4.587, 6.8, 24.743], [1.078, 4.99, 21.103], [6.334, 9.203, 22.724], [4.585, 3.986, 24.689], [9.837, 6.478, 22.918], [4.585, 1.544, 24.734], [9.838, 9.206, 22.722], [6.338, 7.95, 24.31], [4.722, 6.174, 18.901], [4.519, 10.213, 21.106], [2.837, 9.201, 22.723], [8.0, 6.328, 19.366], [9.832, 3.683, 20.673], [0.93, 2.515, 20.516], [4.556, 2.505, 20.972], [1.086, 5.36, 23.218], [9.838, 7.948, 24.305], [1.088, 3.987, 24.69], [1.086, 1.544, 24.736], [8.1, 5.108, 21.04], [2.837, 7.949, 24.31], [2.836, 1.227, 22.918], [8.621, 3.229, 16.613], [4.537, 1.039, 19.456], [9.837, 2.694, 24.317], [6.337, 2.693, 24.316], [9.376, 5.875, 15.167], [1.245, 1.028, 19.122], [8.086, 3.986, 24.692], [8.005, 7.837, 20.824], [2.835, 3.951, 22.734], [9.779, 7.414, 19.122], [7.799, 0.866, 17.286], [4.585, 0.111, 23.204], [1.082, 6.799, 24.74], [6.336, 1.228, 22.921], [7.819, 1.015, 19.373], [2.887, 3.708, 20.581], [8.086, 1.544, 24.738], [2.668, 8.903, 20.581], [1.039, 10.332, 21.027], [4.331, 7.694, 20.324], [1.545, 1.028, 17.075], [1.086, 9.239, 24.676], [1.063, 6.237, 19.449], [8.087, 0.114, 23.204], [3.511, 0.02, 15.334], [8.352, 10.4, 20.991], [6.132, 8.734, 20.598], [2.837, 2.693, 24.314], [10.139, 4.717, 16.682], [1.571, 10.17, 14.055], [2.94, 2.329, 19.069], [9.741, 1.151, 15.776], [5.327, 8.992, 16.064], [0.721, 6.293, 17.302], [9.925, 4.772, 18.965], [8.44, 6.852, 15.926], [4.628, 6.31, 16.807], [2.842, 5.205, 19.135], [8.232, 6.062, 17.254], [9.187, 8.156, 16.25], [8.956, 1.784, 16.944], [0.862, 3.467, 15.714], [9.725, 1.863, 18.354], [6.286, 10.192, 19.31], [5.06, 7.062, 15.095], [2.525, 9.311, 14.857], [3.369, 8.18, 14.298], [0.414, 8.375, 17.465], [1.805, 8.794, 16.092], [7.126, 7.069, 15.179], [4.778, 0.69, 17.352], [5.854, 0.788, 15.127], [4.939, 10.446, 16.085], [1.165, 1.544, 15.337]]}, "structure_after_r2SCAN": {"cell_angstrom": [10.5, 10.5, 30.0], "elements": "O O Si O Si O O O O O Si Si O O O O O O O Si O O Si O O O O O Si O O O O Si O Si O Si O O Si O O O Si O O O Si O Si Si Si Si Si O O O O O O O O O Si Si Si Si O Si O Si Hf O O O Hf Hf O O O O O O Hf Hf O O O O O O O O O O O O O O O Hf Hf O O Hf Hf O O Hf Hf O O O Hf O O Hf Hf Hf O Hf O O O O O Hf O O Hf Hf O Hf O O O O Hf Hf O O Hf Hf Zr O O O O O O P O O O O P O O O Zr P O Zr O O O O P Zr", "tags": "00010011011110000011101100110101000001010110010010111111110011111000000011221221212122212111122122222211211112222122112211212112221121111212111211111111111111111111111111", "positions_angstrom": [[3.497, 2.172, 6.355], [4.709, 10.22, 8.682], [0.591, 2.062, 8.717], [7.395, 2.546, 9.432], [2.102, 1.363, 6.365], [1.678, 7.81, 5.258], [0.69, 2.151, 10.338], [3.363, 3.855, 11.757], [9.574, 1.588, 8.373], [8.621, 0.566, 10.616], [6.967, 4.047, 9.843], [9.479, 5.27, 11.447], [5.785, 4.033, 10.94], [1.025, 2.388, 5.7], [9.637, 4.157, 6.448], [4.038, 8.484, 5.909], [7.383, 0.137, 8.324], [5.687, 0.768, 6.515], [4.613, 8.512, 10.622], [4.61, 4.897, 11.686], [10.339, 6.019, 10.288], [10.448, 8.305, 8.99], [4.743, 0.988, 9.694], [8.216, 4.67, 10.645], [1.365, 6.654, 7.638], [8.922, 6.267, 8.069], [8.334, 7.768, 10.195], [2.29, 7.753, 9.912], [2.509, 8.99, 6.015], [9.049, 9.314, 12.424], [2.26, 10.498, 5.49], [3.527, 1.392, 10.68], [4.19, 7.248, 8.286], [8.236, 1.189, 9.192], [9.948, 6.637, 5.723], [6.011, 10.142, 7.657], [7.526, 5.428, 6.028], [3.847, 7.346, 9.86], [5.747, 3.474, 6.43], [4.992, 9.918, 12.85], [4.978, 2.168, 6.97], [8.927, 6.545, 12.377], [10.343, 4.007, 12.065], [4.911, 2.234, 8.613], [9.001, 5.64, 6.577], [6.76, 8.342, 12.018], [5.216, 6.1, 6.39], [1.629, 1.094, 7.914], [0.42, 2.479, 11.904], [0.963, 3.523, 8.077], [5.616, 9.354, 11.486], [9.501, 7.056, 9.337], [5.707, 0.771, 13.385], [3.378, 2.286, 12.04], [8.325, 7.97, 11.811], [4.155, 5.979, 10.589], [4.931, 5.486, 13.135], [1.852, 2.062, 12.665], [6.573, 4.87, 8.483], [2.074, 9.091, 7.568], [7.288, 0.863, 12.96], [5.885, 0.316, 10.709], [9.915, 1.405, 12.657], [4.655, 1.963, 13.01], [8.684, 0.397, 12.215], [6.244, 4.941, 6.876], [4.938, 7.596, 6.918], [1.471, 7.997, 8.563], [6.199, 8.6, 7.19], [1.042, 6.544, 6.039], [1.518, 5.007, 5.755], [0.704, 3.779, 6.475], [9.701, 7.992, 20.181], [2.686, 9.428, 18.737], [6.155, 5.506, 22.485], [9.655, 2.983, 22.296], [6.107, 2.79, 20.188], [7.905, 4.39, 22.778], [7.901, 8.27, 24.231], [6.144, 4.096, 18.619], [6.155, 2.981, 22.294], [6.056, 1.35, 18.758], [2.655, 5.505, 22.487], [10.258, 8.957, 18.33], [4.404, 4.391, 22.777], [0.903, -0.857, 22.763], [7.908, 5.831, 24.298], [6.223, 6.594, 18.539], [9.654, 0.262, 22.477], [1.912, 6.994, 18.312], [0.868, 6.755, 20.542], [8.0, 1.644, 20.25], [4.439, 4.136, 20.565], [4.402, 8.27, 24.235], [4.405, 5.83, 24.301], [0.885, 4.074, 20.642], [6.152, 8.234, 22.282], [4.403, 3.017, 24.247], [9.655, 5.508, 22.476], [4.403, 0.575, 24.292], [9.655, 8.237, 22.28], [6.156, 6.98, 23.868], [4.544, 5.339, 18.517], [4.348, 9.282, 20.684], [2.655, 8.231, 22.281], [7.84, 5.455, 18.935], [9.641, 2.775, 20.222], [0.716, 1.596, 20.083], [4.394, 1.623, 20.591], [0.904, 4.391, 22.776], [9.655, 6.978, 23.863], [0.905, 3.017, 24.248], [0.904, 0.574, 24.294], [7.923, 4.177, 20.588], [2.655, 6.98, 23.868], [2.654, 0.258, 22.476], [8.408, 2.352, 16.206], [4.352, 0.172, 19.118], [9.655, 1.724, 23.876], [6.154, 1.723, 23.874], [9.099, 5.053, 14.703], [1.078, 0.162, 18.678], [7.903, 3.016, 24.25], [7.866, 6.899, 20.397], [2.653, 2.981, 22.292], [9.636, 6.541, 18.654], [7.615, -0.03, 16.839], [4.403, -0.858, 22.762], [0.9, 5.83, 24.298], [6.154, 0.258, 22.48], [7.618, 0.123, 18.931], [2.715, 2.828, 20.163], [7.904, 0.575, 24.296], [2.508, 8.001, 20.136], [0.862, 9.393, 20.597], [4.192, 6.81, 19.933], [1.364, 0.41, 16.664], [0.903, 8.269, 24.234], [0.901, 5.325, 18.983], [7.904, -0.856, 22.762], [3.352, -0.481, 14.945], [8.127, 9.435, 20.513], [6.01, 7.866, 20.154], [2.654, 1.724, 23.872], [9.864, 3.909, 16.257], [1.479, 9.61, 13.575], [2.764, 1.454, 18.704], [9.57, 0.31, 15.349], [5.281, 8.584, 15.593], [0.563, 5.429, 16.821], [9.731, 3.898, 18.499], [8.294, 6.109, 15.501], [4.426, 5.742, 16.475], [2.685, 4.316, 18.701], [8.051, 5.303, 16.813], [9.151, 7.342, 15.79], [8.765, 0.906, 16.52], [0.596, 2.77, 15.228], [9.51, 0.968, 17.936], [6.072, 9.317, 18.845], [4.938, 6.614, 14.852], [2.423, 8.781, 14.419], [3.324, 7.712, 13.846], [0.366, 7.508, 17.007], [1.684, 8.208, 15.622], [6.983, 6.486, 14.835], [4.483, 0.043, 17.057], [5.631, 0.56, 14.993], [4.757, 9.989, 15.73], [0.97, 0.872, 14.907]]}, "run_times": ["melt and quench of 2 cells with the learned potential PET-MAD, 64 runs (170 atoms): 2,089 to 5,265 s each on 4 vCPUs (AMD EPYC, Intel Xeon).", "r²SCAN relaxation, 128 runs (170 atoms): 126 to 1,198 s each on 16 vCPUs (AMD EPYC, Intel Xeon).", "HSE06 single point, 4 runs (170 atoms): 763 to 935 s each on 16 vCPUs (Intel Xeon)."]}